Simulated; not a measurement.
{"formula": "In2Se5", "space_group": "C2/c", "property": "electric field gradients and quadrupole couplings", "method": {"name": "r²SCAN+rVV10", "program": "dft", "known_error": "In our tests on 74 crystals, 83 quadrupole couplings of various elements lay typically 10% from the measured ones, and within 25% four times in five, though small ones can be far off."}, "notes": ["The gradients are for atoms at rest. Vzz is the tensor's principal value of largest size. A coupling is the size of eQVzz/h, for the isotope's tabulated quadrupole moment Q (Stone, IAEA, INDC(NDS)-0833, 2021). A site's number counts its element's sites in the structure's order.", "Spin–orbit coupling is left out, which can move the gradients at and beside In. In our tests it moved some heavy elements' by next to nothing, and Bi's in Bi₂Se₃ by over half.", "The remaining notes are on the crystal's structure and ground state.", "The gap in r²SCAN+rVV10 is typically 20 to 30% too narrow, by our tests."], "caution": "Some of these results are doubtful; see the notes after them.", "structure": {"cell": {"a": 15.503, "b": 4.089, "c": 37.131, "beta": 98.78}, "sites": [["In", "8f", 0.0099, 0.1161, 0.4451], ["In", "8f", 0.1338, 0.3857, 0.6152], ["In", "8f", 0.2013, 0.2736, 0.7826], ["Se", "4e", 0, 0.2724, 0.25], ["Se", "8f", 0.0355, 0.1105, 0.1275], ["Se", "8f", 0.0514, 0.3756, 0.7999], ["Se", "8f", 0.0884, 0.3893, 0.5416], ["Se", "8f", 0.1719, 0.0258, 0.4675], ["Se", "8f", 0.1878, 0.3314, 0.9182], ["Se", "8f", 0.1898, 0.2787, 0.7083], ["Se", "8f", 0.2018, 0.025, 0.3679]], "relaxed_in": "r²SCAN+rVV10", "starting_structure": "a guess, made by putting other elements into another crystal's structure, and relaxing or resizing it with learned potentials"}, "values": {"sites": {"In1": {"Vzz_1e21_V_per_m2": -10.1, "asymmetry": 0.46, "Vzz_axis": "towards a neighbouring Se", "isotope": "115In", "quadrupole_coupling_size_MHz": 188, "highest_NQR_line_MHz": 30.8}, "In2": {"Vzz_1e21_V_per_m2": -10.3, "asymmetry": 0.83, "Vzz_axis": "towards a neighbouring Se", "isotope": "115In", "quadrupole_coupling_size_MHz": 193, "highest_NQR_line_MHz": 30.3}, "In3": {"Vzz_1e21_V_per_m2": -12.9, "asymmetry": 0.74, "Vzz_axis": "towards a neighbouring Se", "isotope": "115In", "quadrupole_coupling_size_MHz": 241, "highest_NQR_line_MHz": 38.4}, "Se1": {"Vzz_1e21_V_per_m2": -65.3, "asymmetry": 0.26}, "Se2": {"Vzz_1e21_V_per_m2": 6.77, "asymmetry": 0.96}, "Se3": {"Vzz_1e21_V_per_m2": -40.8, "asymmetry": 0.8}, "Se4": {"Vzz_1e21_V_per_m2": 6.98, "asymmetry": 0.79}, "Se5": {"Vzz_1e21_V_per_m2": -40.4, "asymmetry": 0.9}, "Se6": {"Vzz_1e21_V_per_m2": -67.0, "asymmetry": 0.26}, "Se7": {"Vzz_1e21_V_per_m2": -7.28, "asymmetry": 0.98}, "Se8": {"Vzz_1e21_V_per_m2": -37.0, "asymmetry": 0.88}}}, "ground_state": {"method": "r²SCAN+rVV10", "program": "dft", "energy_above_hull_meV_per_atom": 21, "magnetic_order": "none"}, "notes_on_the_results": {"notes": ["By Löwdin's projections, In1's p orbital along the axis of Vzz holds 0.55 electrons, and the two across it 0.50 each on average; In2's p orbital along the axis of Vzz holds 0.55 electrons, and the two across it 0.50 each on average; In3's p orbital along the axis of Vzz holds 0.56 electrons, and the two across it 0.49 each on average. These counts move charge from anions to cations, so they compare only between sites with like neighbours, and to about 0.03 electron. In our tests an imbalance of under 0.2 electron followed the gradient poorly.", "Where the asymmetry is near 1, Vzz's sign and axis say little.", "The remaining notes are on the crystal's structure and ground state.", "The crystal's relaxation moved far from the starting structure."]}, "run_times": {"this_property": ["r²SCAN+rVV10 single point with electric field gradients (42 atoms, 40 k-points): 44 s on 16 vCPUs (AMD EPYC).", "r²SCAN+rVV10 single point (42 atoms, 40 k-points): 78 s on 16 vCPUs (AMD EPYC).", "Together these used 33 vCPU-minutes."]}}